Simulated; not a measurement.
{"formula": "Ba2ScSnO6", "space_group": "Fm-3m", "property": "Mössbauer parameters", "of": {"nucleus": "119Sn"}, "method": {"name": "r²SCAN", "program": "dft", "known_error": "In our tests its isomer shifts missed 27 measured ones by 0.12 mm/s on average, and its splittings were typically a quarter off, and too large for tin(II)."}, "notes": ["The parameters are for atoms at rest. Velocities are for the γ ray of 23.87 keV.", "The hyperfine field rests on the calculated magnetic order, leaves out its orbital and dipolar parts, and isn't given as a value. At Sb in Pd₂MnSb it was 15% too large (Phys. Rev. C 13, OSTI 7362589).", "The isomer shift is against CaSnO₃ or SnO₂, from the density at the nucleus by a straight line that is fitted to the measured shifts of 27 sites. How well it ranks similar crystals hasn't been tested.", "The values leave out spin–orbit coupling.", "The remaining notes are on the crystal's structure and ground state.", "r²SCAN can give a metal moments that are too large, or that the real one lacks, and can choose the wrong order."], "caution": "The crystal's structure or ground state is in some doubt; see the notes after the results.", "structure": {"cell": {"a": 8.316}, "sites": [["Ba", "8c", 0.25, 0.25, 0.25], ["Sc", "4a", 0, 0, 0], ["Sn", "4b", 0.5, 0.5, 0.5], ["O", "24e", 0.2522, 0, 0]], "relaxed_in": "r²SCAN", "starting_structure": "a calculated one from the Alexandria database"}, "values": {"sites": {"Sn": {"isomer_shift_mm_per_s": 0.07, "quadrupole_splitting_mm_per_s": 0, "contact_hyperfine_field_T": null}}}, "ground_state": {"method": "r²SCAN", "program": "dft", "energy_above_hull_meV_per_atom": 24, "magnetic_order": "ferromagnetic"}, "notes_on_the_results": {"notes": ["At Sn the calculation gives a contact hyperfine field of −11.5 T, counted as positive along the crystal's net spin moment.", "By Löwdin's projections, Sn's valence shell holds 0.76 s and 1.52 p electrons. These counts move charge from anions to cations, so they compare only between sites with like neighbours, and to about 0.03 electron. In a few test crystals an s electron was worth about +3.6 mm/s of shift, and a p electron −0.4.", "The remaining notes are on the crystal's structure and ground state.", "The crystal's carriers and moments are those of holes in its anions' p bands. A functional without exact exchange spreads such holes too far, and so can a hybrid on the same symmetric structure. A real crystal would probably trap them, on single anions or in bonds between two, and not be a magnetic metal."]}, "run_times": {"this_property": ["r²SCAN single point with electric field gradients, 2 runs (10 atoms, spin-polarised): 10 s (11×11×11 k-mesh) and 27 s (14×14×14 k-mesh) on 16 vCPUs (AMD EPYC).", "r²SCAN single point (10 atoms, 9×9×9 k-mesh, spin-polarised): 22 s on 4 vCPUs (AMD EPYC).", "Together these used 11 vCPU-minutes."]}}